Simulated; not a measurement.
{"formula": "VPt2", "space_group": "Immm", "property": "lattice thermal conductivity", "of": {"temperature_K": 300}, "method": {"name": "the phonons' Boltzmann equation with three-phonon, four-phonon and isotope scattering but none by electrons or spins, and wave-like tunnelling between branches, on forces from r²SCAN", "program": "The DFT code, phono3py 4.13 and FourPhonon 1.3, with our own scripts for the force constants", "known_error": "In our test on six metals, against the lattice's part in published calculations that have the electrons' scattering, three came within 15% and three were about 2 to 4 times too high, and four carbides and nitrides that we checked for their high values were 4 to 9 times too high."}, "notes": ["The conductivity is a mean over directions, for the perfect lattice as it is at 0 K, whether or not that survives to this temperature.", "The force constants were fitted to the forces in 108 randomly displaced supercells, without the long-range forces of Born charges, which need a gap.", "In r²SCAN the crystal has no gap, or one of under 0.1 eV. Heat that electrons carry, which is most of a good metal's, is left out, and so is their scattering of phonons. In our test, InAs, InSb and black phosphorus, whose calculated gaps are under 0.1 eV, came within 13% of their measured conductivities. Cu, TiC and θ-TaN came within 15% of the lattice's part in published calculations that have that scattering, but W was 4 times as high. Al was about 2 to 3.5 times as high as published even without it.", "The strongest bonds set the cubic forces' share, which says little of a loosely held atom.", "The carriers' medians are weighted by the heat that each mode carries, and that of the free path needn't be the product of the other two. These medians follow whichever modes still carry the heat, so more scattering can raise them.", "The carriers' speed along a direction is only its part that way, and the figures that name no direction are of the mean.", "Branches are counted from the lowest at each wavevector.", "The phonons' mesh has 5,950 wavevectors, and a listed mode's share of the heat is that of all its equivalent wavevectors together. The modes nearest Γ also stand for the longer waves that the mesh misses, so their shares, and those of the lowest frequencies, depend on the mesh.", "Tunnelling between branches is in the conductivity, and is left out of the shares of the heat and of the medians. Tunnelling isn't calculated again for any figure in grains, with one isotope or without four-phonon scattering.", "The grains' walls are taken to scatter every phonon.", "The heat capacity and the diffusivity too are the vibrations' alone.", "The supercells' electrons are smeared by 0.2 eV, which weakens any anomaly that comes from the Fermi surface.", "Wavevectors q are in the reciprocal axes of the conventional cell.", "The values leave out spin–orbit coupling."], "caution": "The crystal's structure or ground state is in some doubt; see the notes after the results.", "structure": {"cell": {"a": 2.728, "b": 3.827, "c": 8.36}, "sites": [["V", "2a", 0, 0, 0], ["Pt", "4i", 0, 0, 0.3382]], "relaxed_in": "r²SCAN", "starting_structure": "a measured one from the Crystallography Open Database"}, "values": {"conductivity_W_per_m_K": 9.3, "conductivity_by_axis_W_per_m_K": {"a": 14, "b": 7.5, "c": 6.1}, "isotopically_pure_conductivity_W_per_m_K": 9.4, "conductivity_in_100_nm_grains_W_per_m_K": 6.8, "lattice_thermal_diffusivity_mm2_per_s": 3.4, "isochoric_heat_capacity_MJ_per_m3_K": 2.71, "heat_carriers": {"median_free_path_nm": 18, "median_speed_km_per_s": 1.9, "median_lifetime_ps": 9.3, "percent_of_heat_capacity_that_carries_half_the_heat": 3.8}, "heat_carriers_along_the_best_direction": {"median_speed_km_per_s": 1.5, "median_lifetime_ps": 7.9, "percent_of_heat_capacity_that_carries_half_the_heat": 5.5}, "heat_carriers_along_the_worst_direction": {"median_speed_km_per_s": 1.7, "median_lifetime_ps": 12, "percent_of_heat_capacity_that_carries_half_the_heat": 0.75}, "frequency_below_which_heat_is_carried_cm-1": {"50%": 78, "90%": 163}, "percent_of_heat_by_frequency_cm-1": {"0 to 25": 12, "25 to 50": 17, "50 to 75": 19, "75 to 100": 19, "100 to 125": 13, "125 to 150": 9, "150 to 175": 4, "175 to 200": 3, "200 to 225": 4, "over 225": 2}, "percent_of_heat_by_branch": {"1": 25, "2": 18, "3": 30, "4": 12, "5": 5, "6": 1, "7 to 9": 9}, "modes_that_carry_the_most_heat": [{"branch": 3, "at": "q = (0, 1/17, 0)", "equivalent_wavevectors": 2, "frequency_cm-1": 23, "speed_km_per_s": 4.4, "lifetime_ps": 330, "percent_of_heat": 4.2}, {"branch": 3, "at": "q = (1/25, 0, 1/7)", "equivalent_wavevectors": 4, "frequency_cm-1": 33, "speed_km_per_s": 4.3, "lifetime_ps": 74, "percent_of_heat": 1.6}, {"branch": 3, "at": "q = (0, 0, 1/7)", "equivalent_wavevectors": 2, "frequency_cm-1": 27, "speed_km_per_s": 4.6, "lifetime_ps": 79, "percent_of_heat": 1.3}, {"branch": 1, "at": "q = (1/25, 1/17, 1/7)", "equivalent_wavevectors": 8, "frequency_cm-1": 19, "speed_km_per_s": 2.4, "lifetime_ps": 94, "percent_of_heat": 1.2}, {"branch": 3, "at": "q = (1/25, 0, 0)", "equivalent_wavevectors": 2, "frequency_cm-1": 25, "speed_km_per_s": 5.1, "lifetime_ps": 62, "percent_of_heat": 1.0}, {"branch": 3, "at": "q = (1/25, 1/17, 0)", "equivalent_wavevectors": 4, "frequency_cm-1": 35, "speed_km_per_s": 4.9, "lifetime_ps": 30, "percent_of_heat": 0.8}, {"branch": 1, "at": "q = (1/25, 0, 0)", "equivalent_wavevectors": 2, "frequency_cm-1": 10, "speed_km_per_s": 2.1, "lifetime_ps": 270, "percent_of_heat": 0.7}, {"branch": 1, "at": "q = (1/25, 1/17, 0)", "equivalent_wavevectors": 4, "frequency_cm-1": 18, "speed_km_per_s": 2.5, "lifetime_ps": 100, "percent_of_heat": 0.7}], "heat_capacity_weighted_anharmonic_linewidth_percent_of_frequency": 0.94, "cubic_forces_at_classical_thermal_displacements_percent_of_harmonic": 16, "four_phonon_percent_of_heat_carrying_phonons_scattering": 8, "tunnelling_percent_of_conductivity": 1}, "ground_state": {"method": "r²SCAN", "program": "dft", "energy_above_hull_meV_per_atom": 0, "magnetic_order": "antiferromagnetic"}, "notes_on_the_results": {"notes": ["The forces are those of its antiferromagnetic order at 0 K. Its spins then have less symmetry than the crystal, so the fit averages the force constants over their domains, and misses the harmonic forces by 1.5%. Heat that the spins carry is left out, and so is their scattering of phonons.", "The conductivity would be 12% higher without four-phonon scattering, and 6% lower in the relaxation-time approximation.", "Our own correction for the longest sound waves, which phono3py's mesh samples poorly, gives 7% of the conductivity.", "A separate calculation of its harmonic spectrum, by frozen waves, found no imaginary mode at its own wavevectors.", "The remaining notes are on the crystal's structure and ground state.", "Only some starts reach its moments, and DFT often gives such a metal moments that the real one lacks, so this one's may not be real."]}, "run_times": {"this_property": ["Drawing of randomly displaced supercells: 1 s on 4 vCPUs (Intel Xeon).", "r²SCAN single point, 112 runs (spin-polarised): from 37 s (18 atoms, 60 k-points) to 11 min (30 atoms, 112 k-points) on 16 vCPUs, summing to 3.9 h.", "phono3py and FourPhonon, phonon Boltzmann transport with three-phonon scattering and randomly sampled four-phonon processes, after a fit of force constants to given forces (3 atoms, 5,950 three-phonon q-points): 7.5 min on 16 vCPUs (Intel Xeon).", "Together these used 64 vCPU-hours."]}}